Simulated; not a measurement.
{"formula": "Zr2WMn3", "space_group": "R-3m", "property": "a calculation that gave no result", "of": {"calculation": "magnetocrystalline anisotropy", "settings": {"functional": "r2SCAN", "self-consistent": false}}, "method": {"name": "magnetocrystalline anisotropy, for the crystal as relaxed in r²SCAN", "program": "dft"}, "notes": ["The remaining notes are on the crystal's structure and ground state.", "r²SCAN can give a metal moments that are too large, or that the real one lacks, and can choose the wrong order."], "structure": {"cell": {"a": 5.245, "c": 12.122}, "sites": [["Zr", "6c", 0, 0, 0.3752], ["W", "3a", 0, 0, 0], ["Mn", "9d", 0.5, 0, 0.5]], "relaxed_in": "r²SCAN", "starting_structure": "a calculated one from the Alexandria database"}, "ground_state": {"method": "r²SCAN", "program": "dft", "energy_above_hull_meV_per_atom": 84, "magnetic_order": "ferrimagnetic"}, "notes_on_the_results": {"notes": ["The anisotropy is not settled, since the spins' response to spin–orbit coupling comes out unstable. An unstable response may be the method's fault, or the calculated collinear order may be no minimum."]}, "run_times": {"this_calculation": ["r²SCAN single point with force-theorem magnetic anisotropy, stopped by an error, 3 runs (6 atoms, 432 k-points, spin-polarised): 16 to 26 s each on 16 vCPUs (AMD EPYC), summing to 60 s."]}}